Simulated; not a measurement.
{"formula": "Sr2Mg3Ga", "space_group": "R-3m", "property": "optical response and colour of a metal", "method": {"name": "r²SCAN", "program": "dft", "known_error": "In our tests on 21 metals, its reflectance near 633 nm missed the measured one by 4 percentage points in the median, but by 19 to 28 in copper, TiN and AuAl₂, and in an earlier test by 38 in VN."}, "notes": ["The spectrum is that of independent particles, without local fields or spin–orbit coupling. The free electrons' damping isn't calculated, but taken as 0.1 eV. The transitions between bands are smeared by 0.1 eV, and their lifetimes, which would smooth peaks and dips, are left out.", "A reflectance is a flat surface's at normal incidence, and the colour is that of its mirror reflection in daylight. They and ε are means over polarisations. The film is free-standing and has that mean ε, and the sunlight is AM1.5G. The sphere is far smaller than the wavelength, and a value for a range is a mean over photon energy.", "The lowest plasmon is taken as the first energy at which ε₁ rises through zero with an ε₂ under 2, or under 5 if that zero is sharp. The strongest peak of energy loss can lie far higher. Over 8 eV ε₁ often grazes zero, so the plasmon can be many eV wide, and another zero could have counted. Its energy hasn't been tested against measurement."], "values": {"unscreened_plasma_energy_of_free_electrons_eV": 4.38, "least_unscreened_plasma_energy_over_polarisations_eV": 4.06, "polarisation_of_plasmon_and_onset": "along c", "lowest_plasmon_eV": 10.31, "interband_onset_eV": null, "reflectance_percent": {"450 nm": 53, "550 nm": 69, "633 nm": 72, "650 nm": 71}, "permittivity_at_633_nm": {"ε1": -11, "ε2": 11}, "interband_ε2": {"0.5 eV": 92, "0.75 eV": 54, "1 eV": 32, "1.25 eV": 18, "1.5 eV": 17, "2 eV": 11, "3 eV": 6.2, "5 eV": 2.5}, "plasmonic_quality_−ε1/ε2_at_633_nm": 0.98, "colour_CIELAB": {"L*": 86, "a*": -1, "b*": 13, "C*": 13}, "sunlight_absorbed_by_an_opaque_piece_percent": 29, "daylight_through_a_10_nm_film_percent": 41, "width_of_hyperbolic_range_eV": 0.0, "absorption_of_a_small_sphere_in_water_um2_per_um3": {"400 to 700 nm": 32, "700 to 1350 nm": 4.6}, "mean_interband_ε2_from_800_to_2500_nm": 38}, "structure": {"cell": {"a": 6.204, "c": 15.438}, "sites": [["Sr", "6c", 0, 0, 0.3723], ["Mg", "9d", 0.5, 0, 0.5], ["Ga", "3a", 0, 0, 0]], "relaxed_in": "r²SCAN", "starting_structure": "a calculated one from the Alexandria database"}, "ground_state": {"method": "r²SCAN", "program": "dft", "energy_above_hull_meV_per_atom": 60, "magnetic_order": "none"}, "notes_on_the_results": {"notes": ["The free electrons' plasma energy is 4.38 eV (4.1 across c and 5.0 along c). The plasmon is given for light polarised along c, where the crystal conducts best. With the transitions between bands, the lowest plasmon lies at 10.31 eV, where that polarisation's ε₁ rises through zero and ε₂, with the free electrons' part, is 0.21.", "For light polarised along c, the ε₂ of the transitions between bands is already over 1 at 0.3 eV, the lowest energy that is looked at, so no onset is given. A clear window, in which it stays under 1 just above the plasmon, is looked for only where the plasmon lies under 5 eV.", "At 633 nm, by axis, ε is −10 + 15i across c and −13 + 5.2i along c. Depending on the polarisation, it reflects 66% across c and 82% along c, a contrast of 16 points.", "The absorption of a small sphere of it in water has no strong, clear peak between 0.5 and 5 eV, but rises to 204 μm² per μm³ by 5 eV. The sphere's plasmon needs ε₁ near −3.5 and a small ε₂."]}, "run_times": {"this_property": ["r²SCAN single point with independent-particle optics (6 atoms, 7×7×7 k-mesh, 93 bands, k·p interpolation between the k-points): 54 s on 4 vCPUs (AMD EPYC)."]}}